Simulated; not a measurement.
{"formula": "Ba6Hf5S16", "space_group": "I4/mmm", "property": "surface energy and band edges", "of": {"face": "(1 0 0)", "termination": "Ba6Hf5S16, with Ba6Hf5S16 at 2.48 Å beneath it as cut"}, "method": {"name": "r²SCAN+rVV10 on a slab", "program": "dft", "known_error": "In our r²SCAN tests on ten faces, ionisation energies were 0.8 eV too low on average and up to 1.7 (MgO and ZnO), and seven faces' affinities 0.4 eV off on average and up to 1.2; the surface energy is untested."}, "notes": ["The band edges are the crystal's own, and leave out the face's states in the gap.", "The cut breaks 16.0 Ba–S (3.30 to 3.56 Å) and 3.6 Hf–S (2.48 to 2.49 Å) bonds per nm², for the two new faces together.", "The slab is bare and stoichiometric. A learned potential (PET-OMat) chose its cut and starting positions, from which r²SCAN+rVV10 relaxed it, with its middle held. A reconstruction may have been missed.", "The values leave out spin–orbit coupling."], "caution": "The crystal's structure or ground state is in some doubt; see the notes after the results.", "values": {"surface_energy_J_per_m2": 0.68, "ionisation_energy_eV": 4.99, "electron_affinity_eV": 4.14, "gap_at_face_eV": 0.12, "filled_surface_states_above_valence_top_eV": 0.73, "tensile_surface_stress_averaged_over_directions_N_per_m": 1.0, "outer_atoms_move_out_from_slab_middle_A": {"S": {"least": -0.39, "greatest": 0.25}, "Hf": -0.12, "Ba": -0.44}}, "structure": {"cell": {"a": 4.968, "c": 55.343}, "sites": [["Ba", "4e", 0, 0, 0.2821], ["Ba", "4e", 0, 0, 0.3672], ["Ba", "4e", 0, 0, 0.4555], ["Hf", "2a", 0, 0, 0], ["Hf", "4e", 0, 0, 0.0903], ["Hf", "4e", 0, 0, 0.1813], ["S", "4c", 0, 0.5, 0], ["S", "4e", 0, 0, 0.045], ["S", "4e", 0, 0, 0.135], ["S", "4e", 0, 0, 0.2261], ["S", "8g", 0, 0.5, 0.0897], ["S", "8g", 0, 0.5, 0.1788]], "relaxed_in": "r²SCAN+rVV10", "starting_structure": "a calculated one from the Materials Project", "slab": {"atoms": 216, "thickness_A": 19.9, "surface_cell": {"a": 4.97, "b": 55.34, "gamma": 90.0}}}, "ground_state": {"method": "r²SCAN+rVV10", "program": "dft", "energy_above_hull_meV_per_atom": 17, "magnetic_order": "none"}, "notes_on_the_results": {"notes": ["HSE06 wasn't run on this slab, and so gives no band edges, but it gives the crystal a gap of 1.34 eV.", "The remaining notes are on the crystal's structure and ground state.", "At its size, the gap in r²SCAN+rVV10 is typically 20 to 40% too narrow, by our tests, and can be under half the real one."]}, "run_times": {"this_property": ["The learned potential PET-OMat, first guess at the structure, which DFT may not use (27 atoms): 10 s on 4 vCPUs (Intel Xeon).", "The learned potential PET-OMat, screening and relaxations of candidate slabs, 5 runs: from 9 s (at most 128 atoms) to 6.7 min (at most 128 atoms, 11 faces) on 16 vCPUs, summing to 12 min.", "r²SCAN+rVV10 relaxation in a fixed cell (27 atoms, 25 k-points, cell with vacuum, 4 steps): 23 s on 4 vCPUs (AMD EPYC 9R45).", "r²SCAN+rVV10 single point, 2 runs (27 atoms): 25 s (36 k-points, cell with vacuum) and 43 s (72 k-points) on 4 vCPUs.", "r²SCAN+rVV10 relaxation in a fixed cell, 3 runs (cell with vacuum): from 22 s (54 atoms, 25 k-points, 2 steps) to 5.7 min (216 atoms, 5 k-points, 6 steps) on 16 vCPUs (AMD EPYC), summing to 8.5 min.", "r²SCAN+rVV10 single point, 10 runs: from 31 s (27 atoms, 84 k-points) to 13 min (135 atoms, 22 k-points, cell with vacuum) on 16 vCPUs, summing to 52 min.", "r²SCAN+rVV10 single point (27 atoms, 16 k-points, cell with vacuum): 23 s on 4 vCPUs (AMD EPYC).", "r²SCAN+rVV10 single point with band energies, 3 runs: from 13 s (27 atoms, 49 k-points, bands at 1 k-point) to 13 min (216 atoms, 6 k-points, bands at 13 k-points, cell with vacuum) on 16 vCPUs (AMD EPYC), summing to 15 min.", "HSE06 single point with band energies (27 atoms, 49 k-points, bands at 2 k-points): 81 s on 32 vCPUs (AMD EPYC).", "HSE06 single point (27 atoms, 16 k-points, cell with vacuum): 56 s on 16 vCPUs (AMD EPYC).", "Together these used 25 vCPU-hours.", "These runs were for 4 cuts of its faces together."]}}